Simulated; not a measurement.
{"formula": "CsAgCmSe3", "space_group": "Cmcm", "property": "relaxed structure and formation energy", "method": {"name": "r²SCAN+rVV10", "program": "dft", "known_error": "On compounds of Pa to Cm in our tests, with or without rVV10, it missed over 50 measured formation enthalpies by 0.07 to 0.08 eV per atom and 147 volumes by 2.2% on average."}, "notes": ["DFT took every step of the relaxation. No distortion of lower symmetry was looked for, except any that an order of spins or orbitals brings, so the crystal may be unstable against one.", "The values with spin–orbit coupling rest on a further run, with no atom moved and the spins started along c. All the others leave it out. With Pa to Cm we haven't tested the coupling's effect on the formation energy against measurement, and it can differ much between functionals and between programs.", "The hull is built from a list of measured and predicted phases of these elements, in the same method. Most of those were relaxed by a learned potential and then loosely by DFT, which in a few left the potential's cell as it was.", "In our tests the cohesive energies of 22 transition metals missed by 0.4 eV per atom on average, and a compound carries its elements' errors in proportion.", "In our tests the cohesive energies of Th to Cm missed by up to 1 eV per atom.", "The density takes Cm's mass number as 247.", "The states at the Fermi level are averaged over about 0.1 eV.", "A label such as Se1 counts that element's sites, in the structure's order.", "Our list of phases has no other structure of this formula, so none was compared.", "Nearly all the compounds of Cm from which the hull is built are copies of like elements' compounds, so a missing competing phase is likelier than usual.", "Curium has no stable isotope, so this crystal is radioactive."], "caution": "Some of these results are doubtful; see the notes after them.", "values": {"formation_energy_eV_per_atom": -1.289, "energy_above_hull_meV_per_atom": 58, "cohesive_energy_eV_per_atom": 3.99, "band_gap_eV": 0.0, "states_at_fermi_level_per_eV_per_atom": 0.57, "unenhanced_sommerfeld_coefficient_mJ_per_K2_per_mol_of_atoms": 1.34, "density_g_per_cm3": 6.64, "volume_Å3_per_atom": 30.19, "magnetic_order": "ferromagnetic", "kind_of_order_is_decided_in_this_method": false, "net_moment_μB_per_formula_unit": 6.01, "formation_energy_with_spin_orbit_eV_per_atom": -1.289, "band_gap_with_spin_orbit_eV": 0.0, "states_at_fermi_level_with_spin_orbit_per_eV_per_atom": 0.55, "dimensions_of_bonding": 3, "is_polar": false, "nearest_neighbours_Å": {"Ag–Se": 2.58, "Cm–Se": 2.89, "Cs–Se": 3.6}, "neighbours": {"Cs": "8 Se (2 at 3.60, 2 at 3.71 and 4 at 3.74 Å)", "Ag": "4 Se (2 at 2.58 and 2 at 2.64 Å) [AgSe₄ tetrahedron, angles 106 to 125°]", "Cm": "6 Se (2 at 2.89 and 4 at 2.90 Å) [CmSe₆ octahedron, angles 86 to 94°]", "Se1": "2 Ag at 2.64 Å, 2 Cm at 2.89 Å and 2 Cs at 3.60 Å", "Se2": "1 Ag at 2.58 Å, 2 Cm at 2.90 Å and 3 Cs (1 at 3.71 and 2 at 3.74 Å)"}, "shortest_distances_of_other_pairs_Å": {"Ag–Cm": 3.55, "Cs–Ag": 3.89}, "lowest_mixture_of_other_formulas": [{"formula": "CsAg3Cm2Se5", "space_group": "Cmcm", "share_of_atoms": 0.611, "formation_energy_eV_per_atom": -1.263, "structure_is_by_analogy": true}, {"formula": "CsCmSe2", "space_group": "P6_3/mmc", "share_of_atoms": 0.167, "formation_energy_eV_per_atom": -1.942, "structure_is_by_analogy": true}, {"formula": "Cs2Se3", "space_group": "Cmc2_1", "share_of_atoms": 0.139, "formation_energy_eV_per_atom": -1.013, "structure_is_from": "the Materials Project"}, {"formula": "CsCmSe4", "space_group": "P4/nbm", "share_of_atoms": 0.083, "formation_energy_eV_per_atom": -1.332, "structure_is_by_analogy": true}], "energy_above_that_mixture_meV_per_atom": 58}, "structure": {"cell": {"a": 4.232, "b": 15.514, "c": 11.038}, "sites": [["Cs", "4c", 0, 0.2577, 0.25], ["Ag", "4c", 0, 0.547, 0.25], ["Cm", "4a", 0, 0, 0], ["Se", "4c", 0, 0.9452, 0.25], ["Se", "8f", 0, 0.3758, 0.5427]], "relaxed_in": "r²SCAN+rVV10", "before_relaxation": {"source": "a guess, made by putting other elements into another crystal's structure, with its cell estimated from like compounds, by learned potentials and a fit to DFT's volumes", "space_group": "Cmcm", "cell": {"a": 4.287, "b": 16.02, "c": 10.924}, "sites": [["Cs", "4c", 0, 0.2554, 0.25], ["Ag", "4c", 0, 0.5414, 0.25], ["Cm", "4a", 0, 0, 0], ["Se", "4c", 0, 0.9425, 0.25], ["Se", "8f", 0, 0.3833, 0.5391]]}}, "notes_on_the_results": {"notes": ["Another state ties with parallel spins, which are shown by convention.", "Through its 4 Se, Ag shares edges with 4 Cm, and corners with 2 Ag (Ag–Se–Ag 107°). Through its 6 Se, Cm shares edges with 4 Ag and 2 Cm, and corners with 2 Cm (Cm–Se–Cm 146°). That count leaves out Cs.", "The formation energy is relative to bcc Cs, fcc Ag, antiferromagnetic distorted double hcp Cm and trigonal Se.", "The relaxed crystal is itself among the listed phases, one built by analogy with a form of CsAgUSe₃.", "The magnetic order is undecided, since the lowest states are too close to rank with confidence.", "r²SCAN+rVV10 can choose the wrong magnetic order in a metal."]}, "run_times": {"relaxation_and_ground_state": ["r²SCAN+rVV10 single point (12 atoms, 48 k-points, spin-polarised): 2.5 min on 4 vCPUs (Intel Xeon).", "r²SCAN+rVV10 single point, 14 runs (spin-polarised): from 51 s (12 atoms, 144 k-points, light settings) to 6.7 min (24 atoms, 90 k-points, light settings) on 16 vCPUs (Intel Xeon), summing to 29 min.", "r²SCAN+rVV10 relaxation (12 atoms, 120 k-points, spin-polarised, 8 steps): 4.5 min on 16 vCPUs (Intel Xeon).", "r²SCAN+rVV10 single point with band energies, 2 runs (12 atoms, 288 k-points, spin-polarised): 1.9 min (bands at 8 k-points) and 2.8 min (bands at 150 k-points) on 16 vCPUs (Intel Xeon).", "r²SCAN+rVV10 single point with density of states (12 atoms, 81 k-points, 648-point k-mesh for the density of states, spin-polarised): 2.2 min on 16 vCPUs (Intel Xeon).", "r²SCAN+rVV10+SOC single point with density of states (12 atoms, 81 k-points, 648-point k-mesh for the density of states): 17 min on 16 vCPUs (Intel Xeon).", "Together these used 15 vCPU-hours."]}}